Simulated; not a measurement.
{"formula": "Ca(OH)2", "space_group": "P-3m1", "property": "relaxed structure and ground state", "method": {"name": "BEEF-vdW", "program": "VASP 6.6.1", "in_general": "The crystal is relaxed with density functional theory in VASP, a plane-wave PAW code, using BEEF-vdW, a nonlocal van der Waals functional that was trained on molecules, solids and surfaces, with spin. DFT starts from a learned potential's guess (PET-MAD or PET-OMat) where that lies near the starting structure, and from the starting structure too where the guess goes far. A few collinear magnetic orders are tried wherever a moment survives, and the relaxation keeps the starting symmetry unless such an order lowers it. All this is at 0 K, for perfectly ordered crystals, without zero-point energy, spin–orbit coupling or a Hubbard U. VASP gives the energies, forces and stresses, and our own optimiser moves the atoms and the cell, with the stress corrected for the finite cutoff."}, "values": {"volume_Å3_per_atom": 12.14, "density_g_per_cm3": 2.03, "formation_energy_eV_per_atom": -1.901, "band_gap_eV": 4.23, "least_direct_gap_eV": 4.23, "magnetic_order": "none"}, "structure": {"cell": {"a": 3.652, "c": 5.254}, "sites": [["Ca", "1a", 0, 0, 0], ["O", "2d", "1/3", "2/3", 0.2189], ["H", "2d", "1/3", "2/3", 0.4017]], "relaxed_in": "BEEF-vdW", "starting_structure": "a measured one from the Crystallography Open Database", "before_relaxation": {"space_group": "P-3m1", "cell": {"a": 3.589, "c": 4.911}, "sites": [["Ca", "1a", 0, 0, 0], ["O", "2d", "1/3", "2/3", 0.2341], ["H", "2d", "1/3", "2/3", 0.4285]]}}, "measured": ["Measured at an unlisted temperature: a = 3.589 Å and c = 4.911 Å (Acta Crystallographica B 49, 812, 1993; COD 1001769). The relaxed volume is 10.8% larger. In the measured cell, the relaxed fractional coordinates put every atom but H within 0.08 Å of its measured place, and every H within 0.14 Å. A measured place of H is often rough, above all where it was found with X-rays, which hardly see H and put it too near the atom that it is bonded to."], "notes_on_the_results": {"notes": ["Relaxed Ca(OH)₂: space group P-3m1, 5 atoms in the primitive cell, 12.14 Å³ per atom, 2.03 g/cm³", "Neighbours: Ca has 6 O at 2.40 Å [CaO₆ octahedron, angles 81 to 99°]. O has 1 H at 0.96 Å and 3 Ca at 2.40 Å. H has 1 O at 0.96 Å, and faces 3 O at 2.90 Å (O–H···O 133°, beyond van der Waals contact). The shortest Ca–Ca distance is 3.65 Å.", "The strongest bonds, judged by their lengths, form layers, and the shortest contact between those is H–H at 2.35 Å. Between atoms other than H it is O–O at 3.63 Å.", "Formation energy: −1.901 eV per atom, from fcc Ca (space group Fm-3m), O₂ molecules and H₂ molecules.", "Magnetism: no moments survive from a start with parallel spins.", "Band gap (BEEF-vdW): 4.23 eV, direct, at Γ."]}, "run_times": {"this_calculation": ["VASP, BEEF-vdW single point (5 atoms, 100 k-points, spin-polarised, light settings): 13 s on 16 vCPUs (AMD EPYC).", "The learned potential PET-OMat, finite-difference Hessian to precondition DFT's relaxation, 3 runs (5 atoms): 9 to 12 s each on 4 vCPUs, summing to 31 s.", "VASP, BEEF-vdW relaxation, 3 runs (5 atoms): from 46 s (384 k-points, 3 steps) to 62 s (100 k-points, 6 steps) on 16 vCPUs, summing to 2.6 min.", "VASP, BEEF-vdW single point with band energies (5 atoms, 240 k-points, bands at 156 k-points): 47 s on 16 vCPUs (AMD EPYC).", "Together these used 60 vCPU-minutes."]}}